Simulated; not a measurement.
{"formula": "Ge3N4", "space_group": "Fd-3m", "property": "doping limits", "method": {"name": "r²SCAN supercells of the charged native defects, at one k-point, corrected for their size, and set against HSE06's band edges", "program": "VASP 6.6.1, with our DFT code for the band edges and the permittivity, and pydefect 0.10.1 for the correction", "known_error": "Where two crystals' limits differed by 0.75 eV or more, the one with the lower value had reached the higher measured carrier density in 26 of 26 p-type pairs, mostly against three oxides, and 36 of 47 n-type ones, and in wide gaps the limits can be too hopeful by 0.7 eV or more."}, "notes": ["The limits are from vacancies of Ge and N; interstitial Ge and N; the antisites N on Ge and Ge on N. Net charges are in brackets, with any spin. With its electrons paired, each is taken at its usual charges, or, if it has none, at growing charges of both signs, up to one that is too great for it, and beyond 4 only as far as its ions' full charges lead. Unpaired electrons are tried where one of those states has a level for them. A listed state needn't be the defect's stable one anywhere in the gap, and at a high charge may include carriers that the host traps beside it. The supercell has 84 atoms, and its images lie 10.1 Å apart. There, at one mean-value k-point, away from Γ, VASP relaxed 93 defect structures with PBEsol, and then, with r²SCAN, each defect's best at each charge that it held. A relaxation stops, often at its first step in the second functional, once it is predicted to gain under 4 meV more in the first or 8 meV in the second, and that gain is counted. One that runs out of steps may have up to 50 meV left. The size correction (after Kumagai and Oba) uses a static permittivity of 14.8.", "A limit is the Fermi level at which the first of these native defects costs nothing, and says nothing of whether a dopant dissolves or is shallow.", "The remaining notes are on the crystal's structure and ground state.", "The gap in r²SCAN is typically 20 to 30% too narrow, by our tests."], "caution": "Some of these results are doubtful; see the notes after them.", "values": {"host_band_gap_eV": 3.44, "p_type_limit_above_valence_band_eV": 0.52, "n_type_limit_below_conduction_band_eV": -0.3, "growth_for_these_limits": "the one that needs the least gas"}, "structure": {"origin_choice": 2, "cell": {"a": 8.215}, "sites": [["Ge", "8a", 0.125, 0.125, 0.125], ["Ge", "16d", 0.5, 0.5, 0.5], ["N", "32e", 0.2581, 0.2581, 0.2581]], "relaxed_in": "r²SCAN", "starting_structure": "a calculated one from the Materials Project"}, "ground_state": {"method": "r²SCAN", "program": "our DFT code", "energy_above_hull_meV_per_atom": 108, "magnetic_order": "none"}, "notes_on_the_results": {"notes": ["Aligned by the mean electrostatic potential, HSE06's valence-band top lies 0.55 eV below r²SCAN's, and its conduction-band bottom 0.21 eV above r²SCAN's, whose gap is 2.68 eV with the supercell's settings. The chemical potentials are bounded by the crystal's competing phases, calculated in our DFT code with r²SCAN at 0 K, and by N₂ at 1000 K and 1 bar, with free energies from CODATA and the NIST-JANAF tables. Any lower form of its own formula is ignored.", "p-type limit: 0.52 eV, counted from the valence-band top into the gap. With the Fermi level there, the N vacancy (3+) costs nothing. This is with chemical potentials, counted from the elements at 0 K, of 0.00 eV for Ge and −0.10 eV for N, in equilibrium with elemental Ge. By these energies the crystal can't form from N₂ at 1000 K and 1 bar (−1.03 eV for N), so the growth that needs the least of that gas is taken, whether or not it is the best. For p-type doping it is usually the worst.", "In that growth, with the Fermi level at the valence-band top, the formation energies, in the order in which the donors would pin it, are −1.57 eV for the N vacancy (3+), −0.83 eV for the N vacancy (2+, spin 1/2), −0.04 eV for Ge on N (5+), 0.08 eV for the N vacancy (+), 0.88 eV for Ge on N (4+, spin 1/2), 1.13 eV for interstitial Ge (4+), 1.34 eV for Ge on N (3+), 1.74 eV for interstitial N (3+), 2.39 eV for interstitial Ge (3+, spin 1/2), 3.67 eV for N on Ge (3+, spin 1), 2.69 eV for interstitial N (2+, spin 1/2), 3.25 eV for Ge on N (2+, spin 1/2), 3.64 eV for interstitial Ge (2+), 4.33 eV for N on Ge (2+, spin 1/2), 3.75 eV for interstitial N (+), 5.07 eV for Ge on N (+, spin 1) and 5.34 eV for N on Ge (+). Around the N vacancy (3+), its 4 nearest Ge (at first 1.89 to 1.99 Å away) move by 0.2 to 0.5 Å outwards.", "n-type limit: −0.30 eV, counted from the conduction-band bottom into the gap, and so inside the band. Only with the Fermi level there would the Ge vacancy (4−) cost nothing. In a gap this wide, the error in that edge leaves it open whether n-type doping is hindered. This is in the same growth.", "In that growth, with the Fermi level at the conduction-band bottom, the formation energies, in the order in which the acceptors would pin it, are 1.20 eV for the Ge vacancy (4−), 2.35 eV for the Ge vacancy (3−, spin 1/2), 3.95 eV for the N vacancy (3−, spin 1), 7.86 eV for N on Ge (5−), 6.49 eV for N on Ge (4−, spin 1/2), 3.31 eV for the N vacancy (2−, spin 1/2), 6.00 eV for N on Ge (3−), 6.67 eV for Ge on N (3−), 2.42 eV for the N vacancy (−), 7.43 eV for interstitial N (3−), 5.22 eV for N on Ge (2−, spin 1/2), 6.57 eV for Ge on N (2−, spin 1/2), 6.86 eV for interstitial N (2−, spin 1/2), 4.24 eV for interstitial N (−), 5.55 eV for N on Ge (−) and 6.32 eV for Ge on N (−). Where a defect costs more at a greater charge, by these energies it never takes that charge with the Fermi level in the gap. Around the Ge vacancy (4−), its 6 nearest N (at first 1.99 Å away) move about 0.15 Å outwards.", "HSE06 often falls short in a gap this wide. DD-RSH-CAM, a hybrid whose exact exchange follows the crystal's screening in r²SCAN, puts the band edges 3.8 eV apart, by our DFT code and without spin–orbit coupling. With its edges in place of HSE06's, the same defects would give a p-type limit of 0.70 eV and an n-type limit of −0.08 eV. In our tests on four oxides and nitrides, published n-type limits lay within about 0.2 eV of DD-RSH-CAM's, and three p-type ones between the two hybrids'.", "Ge on N (7+) and Ge on N (6+) are left out, since each doesn't hold that charge here, and takes electrons from the valence band or from distant atoms. N on Ge (7−) and N on Ge (6−) are left out, since each doesn't hold that charge here, and gives electrons to the conduction band or to distant atoms. Whether a defect holds a charge was tested only in PBEsol or r²SCAN, so a state that is left out might be held with the Fermi level between r²SCAN's band edge and HSE06's. Both limits lie beyond r²SCAN's own band edges, so such a state could pin the Fermi level sooner. A hole or an electron in a wide orbital that is made of a band's own states is taken to move with that band's edge from r²SCAN to HSE06. The formation energies above include that change, which is 0.21 eV for the N vacancy (2−, spin 1/2).", "The remaining notes are on the crystal's structure and ground state.", "The crystal lies 108 meV per atom above another structure of this formula, one from the Materials Project in space group P31c."]}, "run_times": {"this_property": ["Our DFT code, r²SCAN single point (14 atoms, 4×4×4 k-mesh): 5 s on 4 vCPUs (AMD EPYC).", "Our DFT code, HSE06 single point with band energies (14 atoms, 4×4×4 k-mesh, bands at 1 k-point): 16 s on 16 vCPUs (AMD EPYC).", "Our DFT code, r²SCAN single point with band energies (14 atoms, 5×5×5 k-mesh, bands at 4 k-points): 6 s on 4 vCPUs (AMD EPYC).", "Our DFT code, r²SCAN DFPT Γ-point phonons, permittivity and Born charges with their ground state (14 atoms, 5×5×5 k-mesh, further k-points of its own for the field's response): 42 s on 4 vCPUs (AMD EPYC 9R45).", "pydefect, finite-size charge corrections, 129 runs: 2 to 4 s each on 4 vCPUs, summing to 5.0 min.", "Our DFT code, r²SCAN DFPT permittivity and Born charges with their ground state (14 atoms, 5×5×5 k-mesh, further k-points of its own for the field's response): 10 s on 16 vCPUs (AMD EPYC).", "Our DFT code, RPA@r²SCAN dielectric matrix at one q-point with its ground state (14 atoms, 4 k-points, 1,244 empty bands, 150 eV screening cutoff): 7 s on 16 vCPUs (AMD EPYC).", "Our DFT code, DD-RSH-CAM single point (14 atoms, 4×4×4 k-mesh): 9 s on 16 vCPUs (AMD EPYC).", "Our DFT code, DD-RSH-CAM's screened stand-in single point with band energies (14 atoms, 4×4×4 k-mesh, bands at 1 k-point): 22 s on 16 vCPUs (AMD EPYC).", "Its runs, timed or not, include those on the perfect crystal, and any on an element, but not those behind its hull of competing phases."]}}